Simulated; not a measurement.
{"formula": "MgMn4Si8O22", "space_group": "P1", "property": "relaxed structure and formation energy", "method": {"name": "r²SCAN+U (U = 1.7 eV on Mn)", "program": "dft", "known_error": "On oxides and halides with a U in our tests, it missed measured formation enthalpies by 0.03 eV per atom and volumes by 1% on average. Its competing phases and elements may have used any of our builds. Put on one zero, their energies agreed within 0.13 meV per atom in nine of ten, but about one magnetic run in fifty ended in another state."}, "notes": ["A learned potential took the relaxation's first steps, and DFT finished it. No distortion of lower symmetry was looked for, except any that an order of spins or orbitals brings, so the crystal may be unstable against one.", "The hull is built from a list of measured and predicted phases of these elements, in the same method. Most of those were relaxed by a learned potential and then loosely by DFT, which in a few left the potential's cell as it was.", "The energies of the metals with a U, and of O₂, F₂ and Cl₂, each have a shift that is fitted to measured formation enthalpies.", "A label such as Mn1 counts that element's sites, in the structure's order.", "The formation energy is relative to hcp Mg, Mn's fitted energy, diamond Si and O₂'s fitted energy.", "In our tests on oxides, the gap in r²SCAN with a U missed measured ones by 0.5 eV on average, and was about as often too wide as too narrow.", "r²SCAN+U can choose the wrong magnetic order, or give one to a crystal that really has none."], "caution": "Some of these results are doubtful; see the notes after them.", "values": {"formation_energy_eV_per_atom": -2.787, "energy_above_hull_meV_per_atom": 73, "band_gap_eV": 0.94, "gap_is_direct": true, "least_direct_gap_eV": 0.94, "density_g_per_cm3": 3.25, "volume_Å3_per_atom": 11.98, "magnetic_order": "ferrimagnetic", "kind_of_order_is_decided_in_this_method": true, "net_moment_μB_per_formula_unit": 0.0, "dimensions_of_bonding": 3, "is_polar": true, "nearest_neighbours_Å": {"Si–O": 1.59, "Mn–O": 1.83, "Mg–O": 1.91}, "neighbours": {"Mg": "5 O at 1.91 to 2.18 Å [distorted MgO₅ square pyramid]", "Mn1": "5 O (4 at 1.85 to 1.98 and 1 at 2.39 Å) [MnO₅ square pyramid; 1 more O at 2.74 Å]", "Mn2": "7 O (5 at 2.04 to 2.28 and 2 at 2.88 to 2.90 Å) [1 more O at 3.11 Å]", "Mn3": "5 O at 1.83 to 2.21 Å [MnO₅ square pyramid; 1 more O at 2.95 Å]", "Mn4": "6 O (5 at 2.06 to 2.22 and 1 at 2.75 Å) [MnO₆ octahedron, uneven bonds, angles 73 to 104°; 1 more O at 3.28 Å]", "Si1, Si2, Si3, Si4, Si5, Si6, Si7 and Si8": "4 O at 1.59 to 1.70 Å [SiO₄ tetrahedron, angles 97 to 123°]", "O1 and O13": "1 Si at 1.63 Å and 3 Mn (1 at 1.96 to 1.98, 1 at 2.20 to 2.22 and 1 at 2.75 to 2.88 Å)", "O2, O4, O9, O12, O14, O15 and O20": "2 Si at 1.61 to 1.65 Å (129 to 143° apart)", "O3": "2 Si at 1.64 and 1.65 Å (128° apart) and 1 Mn at 2.90 Å", "O5 and O18": "2 Si at 1.63 to 1.70 Å (127 to 131° apart) and 1 Mg at 2.01 to 2.11 Å", "O6": "1 Si at 1.64 Å and 3 Mn (1 at 2.03, 1 at 2.28 and 1 at 2.39 Å)", "O7 and O19": "1 Si at 1.60 to 1.62 Å, 1 Mn at 2.04 to 2.06 Å and 1 Mg at 1.91 to 2.07 Å", "O8": "1 Si at 1.63 Å and 2 Mn at 1.95 and 2.21 Å", "O10, O17 and O22": "1 Si at 1.59 Å and 1 Mn at 1.83 to 1.92 Å (Si–O–Mn 131 to 167°)", "O11 and O16": "1 Si at 1.61 to 1.63 Å and 2 Mn at 1.96 to 2.12 Å", "O21": "1 Si at 1.62 Å, 1 Mg at 2.18 Å and 2 Mn at 2.21 and 2.22 Å"}, "shortest_distances_of_other_pairs_Å": {"Mg–Si": 2.67, "Mg–Mn": 2.9, "Si–Si": 2.92, "Mn–Si": 3.15, "Mn–Mn": 3.23}, "lowest_mixture_of_other_formulas": [{"formula": "SiO2", "space_group": "P3_221", "share_of_atoms": 0.429, "formation_energy_eV_per_atom": -3.12, "structure_is_from": "the Materials Project"}, {"formula": "MgMnSi2O6", "space_group": "Pbca", "share_of_atoms": 0.286, "formation_energy_eV_per_atom": -2.944, "structure_is_from": "the Materials Project"}, {"formula": "Mn7SiO12", "space_group": "I4_1/acd", "share_of_atoms": 0.191, "formation_energy_eV_per_atom": -2.225}, {"formula": "MnSiO3", "space_group": "P-1", "share_of_atoms": 0.095, "formation_energy_eV_per_atom": -2.711, "structure_is_from": "the Materials Project"}], "energy_above_that_mixture_meV_per_atom": 73}, "structure": {"cell": {"a": 7.081, "b": 7.594, "c": 8.627, "alpha": 96.96, "beta": 102.37, "gamma": 108.92}, "sites": [["Mg", "1a", -0.0007, -0.0003, 0], ["Mn", "1a", 0.0402, 0.3747, 0.523], ["Mn", "1a", 0.2972, 0.0973, 0.7667], ["Mn", "1a", 0.5021, 0.3798, 0.5414], ["Mn", "1a", 0.7827, 0.1341, 0.7434], ["Si", "1a", 0.1038, 0.9699, 0.3775], ["Si", "1a", 0.1982, 0.5445, 0.9033], ["Si", "1a", 0.3709, 0.7774, 0.5338], ["Si", "1a", 0.3986, 0.1521, 0.185], ["Si", "1a", 0.6283, 0.5272, 0.9321], ["Si", "1a", 0.6768, 0.9836, 0.3558], ["Si", "1a", 0.915, 0.7227, 0.7449], ["Si", "1a", 0.9242, 0.3743, 0.1174], ["O", "1a", 0.0807, 0.359, 0.7543], ["O", "1a", 0.1111, 0.5227, 0.0608], ["O", "1a", 0.1439, 0.7165, 0.8274], ["O", "1a", 0.1486, 0.7947, 0.4467], ["O", "1a", 0.1802, 0.9956, 0.2133], ["O", "1a", 0.2291, 0.1659, 0.515], ["O", "1a", 0.2983, 0.1621, 0.0037], ["O", "1a", 0.3195, 0.5629, 0.567], ["O", "1a", 0.4459, 0.5979, 0.9613], ["O", "1a", 0.4742, 0.3386, 0.3229], ["O", "1a", 0.4791, 0.9482, 0.6915], ["O", "1a", 0.5186, 0.8122, 0.4109], ["O", "1a", 0.5507, 0.3592, 0.7699], ["O", "1a", 0.5571, 0.0373, 0.1977], ["O", "1a", 0.7346, 0.4577, 0.0852], ["O", "1a", 0.7792, 0.1692, 0.5051], ["O", "1a", 0.7821, 0.5558, 0.5918], ["O", "1a", 0.8049, 0.7137, 0.8998], ["O", "1a", 0.8544, 0.1726, 0.9926], ["O", "1a", 0.8575, 0.9163, 0.3138], ["O", "1a", 0.9645, 0.9446, 0.7394], ["O", "1a", 0.9893, 0.3545, 0.3008]], "relaxed_in": "r²SCAN+U (U = 1.7 eV on Mn)", "before_relaxation": {"source": "a calculated one from the Materials Project", "space_group": "P1", "cell": {"a": 7.155, "b": 7.71, "c": 8.759, "alpha": 97.27, "beta": 102.25, "gamma": 108.68}, "sites": [["Mg", "1a", 0, 0, 0], ["Mn", "1a", 0.0369, 0.3775, 0.5216], ["Mn", "1a", 0.2954, 0.1005, 0.766], ["Mn", "1a", 0.5021, 0.3811, 0.5403], ["Mn", "1a", 0.7823, 0.1329, 0.7435], ["Si", "1a", 0.1046, 0.9724, 0.3783], ["Si", "1a", 0.1969, 0.5415, 0.903], ["Si", "1a", 0.3712, 0.7796, 0.5344], ["Si", "1a", 0.3978, 0.1479, 0.1859], ["Si", "1a", 0.6282, 0.5271, 0.9301], ["Si", "1a", 0.677, 0.9833, 0.3592], ["Si", "1a", 0.9155, 0.7213, 0.7466], ["Si", "1a", 0.9236, 0.3742, 0.1157], ["O", "1a", 0.0799, 0.3571, 0.7539], ["O", "1a", 0.1125, 0.5197, 0.0608], ["O", "1a", 0.1425, 0.7131, 0.8297], ["O", "1a", 0.1511, 0.7983, 0.4453], ["O", "1a", 0.177, 0.997, 0.2134], ["O", "1a", 0.2291, 0.1678, 0.5153], ["O", "1a", 0.3, 0.1556, 0.0046], ["O", "1a", 0.3178, 0.5652, 0.5647], ["O", "1a", 0.4441, 0.5946, 0.9598], ["O", "1a", 0.4755, 0.3362, 0.3212], ["O", "1a", 0.4775, 0.9493, 0.692], ["O", "1a", 0.5229, 0.8123, 0.4151], ["O", "1a", 0.5513, 0.3592, 0.7686], ["O", "1a", 0.5542, 0.0314, 0.2008], ["O", "1a", 0.7355, 0.4589, 0.0819], ["O", "1a", 0.7769, 0.1692, 0.5069], ["O", "1a", 0.7859, 0.5558, 0.5926], ["O", "1a", 0.8022, 0.7139, 0.8989], ["O", "1a", 0.8547, 0.1727, 0.9919], ["O", "1a", 0.8585, 0.9174, 0.3174], ["O", "1a", 0.966, 0.9427, 0.7424], ["O", "1a", 0.984, 0.3544, 0.2981]]}}, "notes_on_the_results": {"notes": ["Through its 5 O, Mg shares edges with 2 Mn and 2 Si, and corners with 3 Si. Through its 5 to 7 O, each Mn shares edges with 0 to 1 Mg, 2 to 4 Mn and 0 to 1 Si, and corners with 0 to 1 Mn and 5 to 6 Si. Through its 4 O, each Si shares edges with 0 to 1 Mg and 0 to 1 Mn, and corners with 0 to 1 Mg, 2 to 4 Mn and 2 to 3 Si (Si–O–Si 127 to 143°).", "No other structure of this formula was found to lie lower.", "Occupations of the d shells' natural orbitals, out of 1 for each spin, with U = 1.7 eV on Mn: Mn1, majority 1.00 × 2, 0.99, 0.98, 0.47 and minority 0.23, 0.09 × 2, 0.07, 0.05; Mn2, majority 1.00 × 2, 0.99 × 3 and minority 0.08, 0.06, 0.04, 0.03, 0.02; Mn3, majority 1.00 × 2, 0.99, 0.98, 0.44 and minority 0.24, 0.11, 0.09, 0.08, 0.05; Mn4, majority 1.00 × 3, 0.98, 0.96 and minority 0.11, 0.07, 0.04, 0.03, 0.02.", "The electrons with a U may settle in several states, and this is the lowest that a search found in this cell.", "The band gap is direct, at Γ. Both edges of the gap belong to the spin of the positive moments. The valence bands are as high at the zone-boundary point k = (0.5, −0.5, 0), to within 0.01 eV. Here k is in the reciprocal axes of the conventional cell."]}, "run_times": {"relaxation_and_ground_state": ["The learned potential PET-OMat, first guess at the structure, which DFT may not use (35 atoms): 13 s on 4 vCPUs (Intel Xeon).", "r²SCAN+U single point, 48 runs (spin-polarised): from 8 s (35 atoms, 12 k-points, light settings) to 2.6 min (35 atoms, 96 k-points) on 16 vCPUs, summing to 31 min.", "r²SCAN+U search for the lowest filling of the orbitals, 2 runs (35 atoms, 8 k-points, spin-polarised, light settings): 87 s to 4.3 min each on 4 vCPUs (Intel Xeon).", "r²SCAN+U relaxation, 2 runs (35 atoms, 48 k-points, spin-polarised, 7 steps): 1.8 to 2.6 min each on 16 vCPUs (Intel Xeon).", "r²SCAN+U single point with band energies, 2 runs (35 atoms, 96 k-points, spin-polarised): 65 s (bands at 45 k-points) and 2.5 min (bands at 178 k-points) on 16 vCPUs (AMD EPYC).", "Together these used 11 vCPU-hours."]}}